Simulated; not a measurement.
{"formula": "LaNiHf2N4", "space_group": "Cmcm", "property": "electric field gradients and quadrupole couplings", "method": {"name": "r²SCAN", "program": "our DFT code", "known_error": "In our tests on 74 crystals, none a known magnet or with a U, 83 quadrupole couplings lay typically 10% from the measured ones, but small ones can be far off, and in four salts with nearly degenerate d orbitals Fe's Mössbauer splittings were mostly 1.6 to 3 times too large."}, "notes": ["The gradients are for atoms at rest. Vzz is the tensor's principal value of largest size. A coupling is the size of eQVzz/h, for the isotope's tabulated quadrupole moment Q (Stone, IAEA, INDC(NDS)-0833, 2021). A site's number counts its element's sites in the structure's order.", "Spin–orbit coupling is left out, which can move the gradients at and beside Hf. In our tests it moved some heavy elements' by next to nothing, and Bi's in Bi₂Se₃ by over half.", "The gradient at Ni is less sure than the known error says. In our repeats of gradients over 0.3 × 10²¹ V/m² that passed our other checks, our DFT code's and VASP's sizes differed by over a quarter at 17 of 48 sites of Ni and 12 of 44 of Ir, against 4% of all others.", "The gradients are those of the magnetic state, whose order, uneven filling of the orbitals or slight distortion can give a site a gradient or an asymmetry that the structure's symmetry forbids. Where it makes a site's atoms differ, the largest is given. An NQR line leaves out the hyperfine field of that order, which would split it.", "The remaining notes are on the crystal's structure and ground state.", "r²SCAN can give a metal moments that are too large, or that the real one lacks, and can choose the wrong order."], "caution": "Some of these results are doubtful; see the notes after them.", "structure": {"cell": {"a": 3.265, "b": 11.014, "c": 11.134}, "sites": [["La", "4c", 0, 0.1031, 0.25], ["Ni", "4c", 0, 0.839, 0.25], ["Hf", "8f", 0, 0.3662, 0.0554], ["N", "4a", 0, 0, 0], ["N", "4c", 0, 0.4371, 0.25], ["N", "8f", 0, 0.2643, 0.6075]], "relaxed_in": "r²SCAN", "starting_structure": "a calculated one from the Alexandria database"}, "values": {"sites": {"La": {"Vzz_1e21_V_per_m2": -11.3, "asymmetry": 0.54, "isotope": "139La", "quadrupole_coupling_size_MHz": 56.2, "highest_NQR_line_MHz": 11.7}, "Ni": {"Vzz_1e21_V_per_m2": -4.05, "asymmetry": 0.41, "isotope": "61Ni", "quadrupole_coupling_size_MHz": 15.8, "highest_NQR_line_MHz": 8.14}, "Hf": {"Vzz_1e21_V_per_m2": 6.78, "asymmetry": 0.67, "isotope": "177Hf", "quadrupole_coupling_size_MHz": 552, "highest_NQR_line_MHz": 113}, "N1": {"Vzz_1e21_V_per_m2": -1.36, "asymmetry": 0.36, "Vzz_axis": "at 46° to its shortest bond (to Hf)", "isotope": "14N", "quadrupole_coupling_size_MHz": 0.672, "highest_NQR_line_MHz": 0.564}, "N2": {"Vzz_1e21_V_per_m2": -1.64, "asymmetry": 0.65, "Vzz_axis": "along c", "isotope": "14N", "quadrupole_coupling_size_MHz": 0.812, "highest_NQR_line_MHz": 0.74}, "N3": {"Vzz_1e21_V_per_m2": 1.09, "asymmetry": 0.76, "Vzz_axis": "along its bonds to Hf and Ni", "isotope": "14N", "quadrupole_coupling_size_MHz": 0.536, "highest_NQR_line_MHz": 0.504}}}, "ground_state": {"method": "r²SCAN", "program": "our DFT code", "energy_above_hull_meV_per_atom": 28, "magnetic_order": "ferromagnetic", "kind_of_order_is_decided_in_this_method": false}, "notes_on_the_results": {"notes": ["By Löwdin's projections, N1's p orbital along the axis of Vzz holds 1.46 electrons, and the two across it 1.41 each on average; N2's p orbital along the axis of Vzz holds 1.48 electrons, and the two across it 1.39 each on average; N3's p orbital along the axis of Vzz holds 1.41 electrons, and the two across it 1.43 each on average. These counts move charge from anions to cations, so they compare only between sites with like neighbours, and to about 0.03 electron. In our tests an imbalance of under 0.2 electron followed the gradient poorly.", "At La, Ni and Hf, a coarser mesh of k-points may change the gradient by up to a quarter, or by 0.04 × 10²¹ V/m² where it is small.", "The remaining notes are on the crystal's structure and ground state.", "The magnetic order is undecided, since the lowest states are too close to rank with confidence."]}, "run_times": {"this_property": ["Our DFT code, r²SCAN single point with electric field gradients, 2 runs (16 atoms, spin-polarised): 55 s (450 k-points) and 1.7 min (960 k-points) on 16 vCPUs (AMD EPYC).", "Our DFT code, r²SCAN single point (16 atoms, 600 k-points, spin-polarised): 97 s on 16 vCPUs (AMD EPYC).", "Together these used 68 vCPU-minutes."]}}